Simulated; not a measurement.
{"formula": "ZrTaPd14", "space_group": "P4/mmm", "property": "relaxed structure and formation energy", "method": {"name": "r²SCAN", "program": "dft", "known_error": "On alloys and other crystals with few anions or none in our tests, it missed measured formation enthalpies by 0.05 eV per atom and volumes by 1.5% on average. Its competing phases and elements may have used any of our builds. Put on one zero, their energies agreed within 0.13 meV per atom in nine of ten, but about one magnetic run in fifty ended in another state."}, "notes": ["A learned potential took the relaxation's first steps, and DFT finished it. No distortion of lower symmetry was looked for, except any that an order of spins or orbitals brings, so the crystal may be unstable against one.", "The values with spin–orbit coupling rest on a further run, with no atom moved. All the others leave it out.", "The hull is built from a list of measured and predicted phases of these elements, in the same method. Most of those were relaxed by a learned potential and then loosely by DFT, which in a few left the potential's cell as it was.", "In our tests the cohesive energies of 22 transition metals missed by 0.4 eV per atom on average, and a compound carries its elements' errors in proportion.", "The states at the Fermi level are averaged over about 0.1 eV.", "A label such as Pd1 counts that element's sites, in the structure's order.", "The formation energy is relative to ω-Zr (lower in r²SCAN than its usual form), bcc Ta and fcc Pd (ferromagnetic in r²SCAN, unlike the real metal; the moments lower that metal by about 10 meV per Pd atom).", "Our list of phases has no other structure of this formula, so none was compared."], "values": {"formation_energy_eV_per_atom": -0.381, "energy_above_hull_meV_per_atom": 41, "cohesive_energy_eV_per_atom": 4.82, "band_gap_eV": 0.0, "states_at_fermi_level_per_eV_per_atom": 0.8, "unenhanced_sommerfeld_coefficient_mJ_per_K2_per_mol_of_atoms": 1.9, "density_g_per_cm3": 11.95, "volume_Å3_per_atom": 15.3, "magnetic_order": "none", "formation_energy_with_spin_orbit_eV_per_atom": -0.379, "band_gap_with_spin_orbit_eV": 0.0, "states_at_fermi_level_with_spin_orbit_per_eV_per_atom": 0.81, "dimensions_of_bonding": 3, "is_polar": false, "nearest_neighbours_Å": {"Ta–Pd": 2.74, "Pd–Pd": 2.76, "Zr–Pd": 2.77}, "neighbours": {"Zr": "12 Pd (8 at 2.77 and 4 at 2.79 Å) [cuboctahedron]", "Ta": "12 Pd (8 at 2.74 and 4 at 2.79 Å) [cuboctahedron]", "Pd1, Pd2 and Pd3": "12 Pd at 2.79 to 2.83 Å [cuboctahedron]", "Pd4": "8 Pd at 2.76 Å, 2 Zr at 2.79 Å and 2 Ta at 2.79 Å [cuboctahedron]", "Pd5": "1 Ta at 2.74 Å, 10 Pd at 2.76 to 2.83 Å and 1 Zr at 2.77 Å [cuboctahedron]"}, "shortest_distances_of_other_pairs_Å": {"Zr–Ta": 3.95}, "lowest_mixture_of_other_formulas": [{"formula": "TaPd8", "space_group": "I4/mmm", "share_of_atoms": 0.562, "formation_energy_eV_per_atom": -0.328, "structure_is_from": "OQMD"}, {"formula": "ZrPd5", "space_group": "Cmmm", "share_of_atoms": 0.25, "formation_energy_eV_per_atom": -0.617, "structure_is_by_analogy": true}, {"formula": "ZrPd8", "space_group": "I4/mmm", "share_of_atoms": 0.188, "formation_energy_eV_per_atom": -0.439, "structure_is_by_analogy": true}], "energy_above_that_mixture_meV_per_atom": 41}, "structure": {"cell": {"a": 5.583, "c": 7.855}, "sites": [["Zr", "1a", 0, 0, 0], ["Ta", "1c", 0.5, 0.5, 0], ["Pd", "1b", 0, 0, 0.5], ["Pd", "1d", 0.5, 0.5, 0.5], ["Pd", "2e", 0, 0.5, 0.5], ["Pd", "2f", 0, 0.5, 0], ["Pd", "8r", 0.2529, 0.2529, 0.2452]], "relaxed_in": "r²SCAN", "before_relaxation": {"source": "a calculated one from the Alexandria database", "space_group": "P4/mmm", "cell": {"a": 5.659, "c": 7.867}, "sites": [["Zr", "1a", 0, 0, 0], ["Ta", "1c", 0.5, 0.5, 0], ["Pd", "1b", 0, 0, 0.5], ["Pd", "1d", 0.5, 0.5, 0.5], ["Pd", "2e", 0, 0.5, 0.5], ["Pd", "2f", 0, 0.5, 0], ["Pd", "8r", 0.2531, 0.2531, 0.2458]]}}, "notes_on_the_results": {"notes": ["No lower state came from starting with parallel or opposed spins."]}, "run_times": {"relaxation_and_ground_state": ["The learned potential PET-MAD, first guess at the structure, which DFT may not use (16 atoms): 10 s on 4 vCPUs (Intel Xeon).", "r²SCAN single point, 9 runs (16 atoms): from 25 s (150 k-points, light settings) to 46 s (150 k-points, spin-polarised, light settings) on 4 vCPUs (Intel Xeon), summing to 5.3 min.", "r²SCAN single point, 3 runs: from 19 s (16 atoms, 150 k-points, spin-polarised, light settings) to 36 s (32 atoms, 100 k-points, spin-polarised, light settings) on 16 vCPUs (Intel Xeon), summing to 78 s.", "r²SCAN relaxation (16 atoms, 150 k-points, 5 steps): 19 s on 16 vCPUs (Intel Xeon).", "r²SCAN single point with band energies (16 atoms, 245 k-points, bands at 100 k-points): 20 s on 16 vCPUs (Intel Xeon).", "r²SCAN single point with density of states (16 atoms, 72 k-points, 576-point k-mesh for the density of states): 16 s on 16 vCPUs (Intel Xeon).", "r²SCAN+SOC single point with density of states (16 atoms, 72 k-points, 576-point k-mesh for the density of states): 38 s on 16 vCPUs (Intel Xeon).", "Together these used 68 vCPU-minutes."]}}